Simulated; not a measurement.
{"formula": "Y2NbRu5B2", "space_group": "P4/mbm", "property": "relaxed structure and formation energy", "method": {"name": "r²SCAN", "program": "dft", "known_error": "On alloys and other crystals with few anions or none in our tests, it missed measured formation enthalpies by 0.05 eV per atom and volumes by 1.5% on average. Its competing phases and elements may have used any of our builds. Put on one zero, their energies agreed within 0.13 meV per atom in nine of ten, but about one magnetic run in fifty ended in another state."}, "notes": ["A learned potential took the relaxation's first steps, and DFT finished it. No distortion of lower symmetry was looked for, except any that an order of spins or orbitals brings, so the crystal may be unstable against one.", "The hull is built from a list of measured and predicted phases of these elements, in the same method. Most of those were relaxed by a learned potential and then loosely by DFT, which in a few left the potential's cell as it was.", "In our tests the cohesive energies of 22 transition metals missed by 0.4 eV per atom on average, and a compound carries its elements' errors in proportion.", "The states at the Fermi level are averaged over about 0.1 eV.", "A label such as Ru1 counts that element's sites, in the structure's order.", "Our list of phases has no other structure of this formula, so none was compared."], "structure": {"cell": {"a": 9.629, "c": 3.114}, "sites": [["Y", "4g", 0.1748, 0.6748, 0], ["Nb", "2a", 0, 0, 0], ["Ru", "2c", 0, 0.5, 0.5], ["Ru", "8j", 0.0709, 0.2178, 0.5], ["B", "4g", 0.3796, 0.8796, 0]], "relaxed_in": "r²SCAN", "before_relaxation": {"source": "a calculated one from the Alexandria database", "space_group": "P4/mbm", "cell": {"a": 9.702, "c": 3.134}, "sites": [["Y", "4g", 0.1753, 0.6753, 0], ["Nb", "2a", 0, 0, 0], ["Ru", "2c", 0, 0.5, 0.5], ["Ru", "8j", 0.0707, 0.2183, 0.5], ["B", "4g", 0.3797, 0.8797, 0]]}}, "values": {"formation_energy_eV_per_atom": -0.507, "energy_above_hull_meV_per_atom": 0, "cohesive_energy_eV_per_atom": 6.36, "band_gap_eV": 0.0, "states_at_fermi_level_per_eV_per_atom": 0.56, "unenhanced_sommerfeld_coefficient_mJ_per_K2_per_mol_of_atoms": 1.32, "density_g_per_cm3": 9.18, "volume_Å3_per_atom": 14.43, "magnetic_order": "none", "dimensions_of_bonding": 3, "is_polar": false, "nearest_neighbours_Å": {"Ru–B": 2.25, "Nb–Ru": 2.7, "Y–B": 2.79}, "neighbours": {"Y": "3 B (1 at 2.79 and 2 at 2.89 Å), 10 Ru (2 at 2.84, 4 at 2.93 and 4 at 3.02 Å), 2 Y at 3.11 Å and 2 Nb at 3.55 Å", "Nb": "8 Ru at 2.70 Å, 2 Nb at 3.11 Å and 4 Y at 3.55 Å", "Ru1": "4 B at 2.26 Å, 6 Ru (4 at 2.80 and 2 at 3.11 Å) and 4 Y at 2.84 Å", "Ru2": "2 B at 2.25 Å (87° apart), 2 Nb at 2.70 Å, 6 Ru at 2.80 to 3.12 Å and 4 Y (2 at 2.93 and 2 at 3.02 Å)", "B": "6 Ru (4 at 2.25 and 2 at 2.26 Å) and 3 Y (1 at 2.79 and 2 at 2.89 Å)"}, "lowest_mixture_of_other_formulas": [{"formula": "Y3Nb3Ru10B4", "space_group": "Amm2", "share_of_atoms": 0.667, "formation_energy_eV_per_atom": -0.524, "structure_is_by_analogy": true}, {"formula": "YRu2B2", "space_group": "Fddd", "share_of_atoms": 0.167, "formation_energy_eV_per_atom": -0.617, "structure_is_by_analogy": true}, {"formula": "YRu2", "space_group": "P6_3/mmc", "share_of_atoms": 0.125, "formation_energy_eV_per_atom": -0.314, "structure_is_from": "the Materials Project"}, {"formula": "Y3Ru2", "space_group": "I4/mmm", "share_of_atoms": 0.042, "formation_energy_eV_per_atom": -0.331, "structure_is_by_analogy": true}], "energy_above_that_mixture_meV_per_atom": -2}, "notes_on_the_results": {"notes": ["The formation energy is relative to hcp Y (ferromagnetic in r²SCAN, unlike the real metal; the moments lower that metal by about 40 meV per Y atom), bcc Nb, hcp Ru and α-rhombohedral B.", "The relaxed crystal is itself among the listed phases, one from Alexandria.", "No lower state came from starting with parallel or opposed spins."]}, "run_times": {"relaxation_and_ground_state": ["The learned potential PET-MAD, first guess at the structure, which DFT may not use (20 atoms): 12 s on 4 vCPUs (Intel Xeon).", "r²SCAN single point, 5 runs (20 atoms): from 9 s (108 k-points, light settings) to 33 s (108 k-points, spin-polarised, light settings) on 4 vCPUs, summing to 1.9 min.", "r²SCAN single point, 6 runs: from 7 s (20 atoms, 324 k-points) to 29 s (40 atoms, 54 k-points, spin-polarised, light settings) on 16 vCPUs, summing to 81 s.", "r²SCAN relaxation, 2 runs (20 atoms): 12 s (126 k-points, 5 steps) and 45 s (324 k-points, 4 steps) on 16 vCPUs.", "r²SCAN single point with band energies (20 atoms, 144 k-points, bands at 108 k-points): 14 s on 16 vCPUs (AMD EPYC).", "Together these used 49 vCPU-minutes."]}}